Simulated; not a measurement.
{"formula": "ScMn2Sn2", "space_group": "I4/mmm", "property": "electric field gradients and quadrupole couplings", "method": {"name": "r²SCAN", "program": "dft", "known_error": "In our tests on 74 crystals, none a known magnet or with a U, 83 quadrupole couplings lay typically 10% from the measured ones, but small ones can be far off, and in four salts with nearly degenerate d orbitals Fe's Mössbauer splittings were mostly 1.6 to 3 times too large."}, "notes": ["The gradients are for atoms at rest. Vzz is the tensor's principal value of largest size. A coupling is the size of eQVzz/h, for the isotope's tabulated quadrupole moment Q (Stone, IAEA, INDC(NDS)-0833, 2021).", "Spin–orbit coupling is left out, which can move the gradients at and beside Sn. In our tests it moved some heavy elements' by next to nothing, and Bi's in Bi₂Se₃ by over half.", "The gradients are those of the magnetic state, whose order, uneven filling of the orbitals or slight distortion can give a site a gradient or an asymmetry that the structure's symmetry forbids. Where it makes a site's atoms differ, the largest is given. An NQR line leaves out the hyperfine field of that order, which would split it.", "The remaining notes are on the crystal's structure and ground state.", "r²SCAN can give a metal moments that are too large, or that the real one lacks, and can choose the wrong order.", "r²SCAN's large moments on Mn made several metals' volumes over 5% too large in our tests."], "caution": "Some of these results are doubtful; see the notes after them.", "values": {"sites": {"Sc": {"Vzz_1e21_V_per_m2": -0.34, "asymmetry": 0.0, "Vzz_axis": "along c", "isotope": "45Sc", "quadrupole_coupling_size_MHz": 1.82, "highest_NQR_line_MHz": 0.39}, "Mn": {"Vzz_1e21_V_per_m2": -0.43, "asymmetry": 0.0, "isotope": "55Mn", "quadrupole_coupling_size_MHz": 3.42, "highest_NQR_line_MHz": 1.03}, "Sn": {"Vzz_1e21_V_per_m2": 8.05, "asymmetry": 0.0}}}, "structure": {"cell": {"a": 4.157, "c": 12.336}, "sites": [["Sc", "2a", 0, 0, 0], ["Mn", "4d", 0, 0.5, 0.25], ["Sn", "4e", 0, 0, 0.3897]], "relaxed_in": "r²SCAN", "starting_structure": "a guess, made by putting other elements into a known structure and scaling its cell"}, "ground_state": {"method": "r²SCAN", "program": "dft", "energy_above_hull_meV_per_atom": 163, "magnetic_order": "ferromagnetic"}, "notes_on_the_results": {"notes": ["At Mn and Sn, a coarser mesh of k-points may change the gradient by up to a quarter, or by 0.04 × 10²¹ V/m² where it is small."]}, "run_times": {"this_property": ["r²SCAN single point with electric field gradients (5 atoms, 4,000 k-points, spin-polarised): 50 s on 16 vCPUs (AMD EPYC).", "r²SCAN single point with electric field gradients (5 atoms, 1,728 k-points, spin-polarised): 85 s on 4 vCPUs (AMD EPYC).", "Together these used 19 vCPU-minutes."]}}